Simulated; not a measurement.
{"formula": "Ca6Zn16N", "space_group": "Im-3m", "property": "optical response and colour of a metal", "method": {"name": "r²SCAN", "program": "dft", "known_error": "In our tests on 21 metals, its reflectance near 633 nm missed the measured one by 4 percentage points in the median, but by 19 to 28 in copper, TiN and AuAl₂, and in an earlier test by 38 in VN."}, "notes": ["The spectrum is that of independent particles, without local fields or spin–orbit coupling. The free electrons' damping isn't calculated, but taken as 0.1 eV. The transitions between bands are smeared by 0.1 eV, and their lifetimes, which would smooth peaks and dips, are left out.", "A reflectance is a flat surface's at normal incidence, and the colour is that of its mirror reflection in daylight. They and ε are means over polarisations. The film is free-standing and has that mean ε, and the sunlight is AM1.5G. The sphere is far smaller than the wavelength, and a value for a range is a mean over photon energy.", "The lowest plasmon is taken as the first energy at which ε₁ rises through zero with an ε₂ under 2, or under 5 if that zero is sharp. The strongest peak of energy loss can lie far higher. Over 8 eV ε₁ often grazes zero, so the plasmon can be many eV wide, and another zero could have counted. Its energy hasn't been tested against measurement."], "values": {"unscreened_plasma_energy_of_free_electrons_eV": 3.68, "lowest_plasmon_eV": 11.65, "interband_onset_eV": null, "reflectance_percent": {"450 nm": 68, "550 nm": 67, "633 nm": 68, "650 nm": 70}, "permittivity_at_633_nm": {"ε1": -13, "ε2": 21}, "interband_ε2": {"0.5 eV": 78, "0.75 eV": 57, "1 eV": 41, "1.25 eV": 42, "1.5 eV": 38, "2 eV": 21, "3 eV": 9.8, "5 eV": 4.5}, "plasmonic_quality_−ε1/ε2_at_633_nm": 0.62, "colour_CIELAB": {"L*": 86, "a*": 0, "b*": 0, "C*": 0}, "sunlight_absorbed_by_an_opaque_piece_percent": 31, "daylight_through_a_10_nm_film_percent": 20, "absorption_of_a_small_sphere_in_water_um2_per_um3": {"400 to 700 nm": 14, "700 to 1350 nm": 3.5}, "mean_interband_ε2_from_800_to_2500_nm": 49}, "structure": {"cell": {"a": 9.352}, "sites": [["Ca", "12e", 0.2561, 0, 0], ["Zn", "8c", 0.25, 0.25, 0.25], ["Zn", "24h", 0, 0.3377, 0.3377], ["N", "2a", 0, 0, 0]], "relaxed_in": "r²SCAN", "starting_structure": "a guess, made by putting other elements into another crystal's structure, and relaxing or resizing it with learned potentials"}, "ground_state": {"method": "r²SCAN", "program": "dft", "energy_above_hull_meV_per_atom": 11, "magnetic_order": "none"}, "notes_on_the_results": {"notes": ["With the transitions between bands, the lowest plasmon lies at 11.65 eV, where the mean ε₁ rises through zero and ε₂, with the free electrons' part, is 0.59.", "The mean ε₂ of the transitions between bands is already over 1 at 0.3 eV, the lowest energy that is looked at, so no onset is given. A clear window, in which it stays under 1 just above the plasmon, is looked for only where the plasmon lies under 5 eV.", "The absorption of a small sphere of it in water has no strong, clear peak between 0.5 and 5 eV, but rises to 114 μm² per μm³ by 5 eV. The sphere's plasmon needs ε₁ near −3.5 and a small ε₂."]}, "run_times": {"this_property": ["r²SCAN single point with independent-particle optics (23 atoms, 6×6×6 k-mesh, 281 bands, k·p interpolation between the k-points): 2.9 min on 4 vCPUs (Intel Xeon)."]}}